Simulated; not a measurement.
{"formula": "Y4Hf3O12", "space_group": "P-1", "property": "spin–orbit splittings at the band edges", "method": {"name": "r²SCAN with spin–orbit coupling", "program": "dft", "known_error": "In our tests on 11 semiconductors with no atom heavier than tellurium, r²SCAN's split-off energies were typically 5% under the measured ones (in Carrier and Wei, arXiv:cond-mat/0403409), while its gaps are usually too narrow, and its spin splittings have had only one test against measurement (Sakano et al., arXiv:1205.3005)."}, "notes": ["The bands, and so the gap, were made self-consistent with spin–orbit coupling, with no atom moved.", "The crystal has an inversion, which with time reversal keeps every level twofold, so no band's spins are split.", "Coordinates of k are in the reciprocal axes of the conventional cell.", "The remaining notes are on the crystal's structure and ground state.", "The gap in r²SCAN is typically 20 to 30% too narrow, by our tests."], "caution": "The crystal's structure or ground state is in some doubt; see the notes after the results.", "values": {"r²SCAN_gap_without_the_coupling_eV": 5.05, "r²SCAN_gap_with_the_coupling_eV": 5.04, "valence_top_at": "zone-boundary point k = (0.5, 0, −0.5)", "conduction_bottom_at": "Γ", "valence_spin_splitting_meV": 0, "valence_spin_splitting_coefficient_α_eV_Å": 0, "conduction_spin_splitting_meV": 0, "conduction_spin_splitting_coefficient_α_eV_Å": 0}, "structure": {"cell": {"a": 6.336, "b": 6.432, "c": 12.714, "alpha": 99.26, "beta": 99.21, "gamma": 99.31}, "sites": [["Y", "2i", 0.1139, 0.1332, 0.4016], ["Y", "2i", 0.1909, 0.3888, 0.6822], ["Y", "2i", 0.2045, 0.3902, 0.1815], ["Y", "2i", 0.358, 0.6951, 0.9483], ["Hf", "2i", 0.1073, 0.1426, 0.9055], ["Hf", "2i", 0.3525, 0.6708, 0.4476], ["Hf", "2i", 0.4911, 0.9929, 0.7467], ["O", "2i", 0.0647, 0.8337, 0.9622], ["O", "2i", 0.0698, 0.4129, 0.8426], ["O", "2i", 0.0916, 0.8182, 0.4615], ["O", "2i", 0.0952, 0.4338, 0.343], ["O", "2i", 0.1796, 0.0545, 0.7165], ["O", "2i", 0.1851, 0.0328, 0.2039], ["O", "2i", 0.3132, 0.402, 0.028], ["O", "2i", 0.3287, 0.423, 0.534], ["O", "2i", 0.4223, 0.076, 0.9046], ["O", "2i", 0.4263, 0.7005, 0.2944], ["O", "2i", 0.4273, 0.6835, 0.7783], ["O", "2i", 0.476, 0.1161, 0.4106]], "relaxed_in": "r²SCAN", "starting_structure": "a guess, made by putting other elements into another crystal's structure, and relaxing or resizing it with learned potentials"}, "ground_state": {"method": "r²SCAN", "program": "dft", "energy_above_hull_meV_per_atom": 10, "magnetic_order": "none"}, "notes_on_the_results": {"notes": ["Without the coupling, neither edge is a threefold level that lies clear of the other bands, so no split-off energy is given.", "The remaining notes are on the crystal's structure and ground state.", "The crystal lies 10 meV per atom above another structure of this formula, one from our own calculations in space group P-1 too but with its atoms arranged differently."]}, "run_times": {"this_property": ["r²SCAN+SOC single point with band energies (38 atoms, 24 k-points, with a search for the band edges over many further k-points): 85 s on 16 vCPUs (AMD EPYC)."]}}